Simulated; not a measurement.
{"material": "amorphous B₀.₅Si₀.₅O₀.₇N₀.₇ on GaN", "family": "amorphous insulators on GaN and silicon carbide", "design": {"channel": "GaN", "host": "Si", "guest": "B", "share": 0.5, "nitrogen": 0.5}, "what": "one periodic stack of amorphous B₀.₅Si₀.₅O₀.₇N₀.₇ and GaN(0001), with two interfaces", "formula": "Ga120B30H18N166O45Si30", "method": "Quenched from the melt with the learned potential PET-MAD, and partly relaxed in r²SCAN with the channel's inner planes held. The barriers use this stack's line-up, HSE06 edges for the channel, and dielectric-dependent PBE0 edges for the vibrating glass. The channel is two mirrored halves, whose backs are capped with hydrogen and face each other across a gap.", "check_against_measurements": {"summary": "Barriers for holes were compared with 18 photoemission values from three groups, mostly of simple oxides on GaN. A change of insulator within one group's values was 0.63 eV off, against 1.03 eV for predicting no change, but among the metal oxides alone it was hardly better than predicting no change. Barriers for electrons failed the same check (1.6 eV off, no better than no change), and oxynitrides, the interface's own dipole and the other properties are unchecked.", "properties": {"barrier for holes": {"bar": "missed, with an error in a change of 0.63 eV, where 0.5 was allowed and predicting no change gives 1.03", "least_change_taken_as_resolved": "0.65 eV"}}, "failed": {"barrier for electrons": "an error in a change of 1.63 eV, against a bar of 0.50 and 1.60 for predicting no change"}}, "known_limit": "Against 12 measured cases on GaN and SiC, ten of this method's conduction edges were within about 0.8 eV, as often high as low. MgO's was about 3 eV too low, and that of an oxide of Al and Ti 1.5 eV too high. So a change in the barrier for electrons between insulators was no better than predicting none.", "caveats": ["By our own rule, a cell is partly crystallised if its cations' strongest Bragg peak is over half a perfect crystal's. Glassy ones have 0.15 to 0.4 of it, and some lie between.", "The hybrid's gaps of these glasses can miss those of real films by about 2 eV either way. Silica's is 9.9 eV against a measured 8.9 (Afanas'ev and Stesmans, 2000), and MgO's barriers on GaN are 2.3 eV for holes and 0.1 for electrons, against a measured 1.2 and 2.8 (Supardan and colleagues, 2019)."], "against_photoemission": "This very pair wasn't compared. In the check's SiO₂ on GaN, the barrier for holes is within 0.1 eV of the median of 2 series of measurements (whose values span 1.2 eV). In the check's Si₃N₄ on GaN, the barrier for holes is 0.53 eV above one group's measured value. Nitrogen moves the valence edge, and this design may miss by another amount.", "quench_ps": 13.8, "partly_crystallised": false, "strongest_bragg_peak_of_the_cations": 0.176, "barriers_ev": {"electrons": 3.06, "holes": 0.503}, "r2scan_gap_at_one_k_point_ev": 1.022, "largest_force_left_ev_angstrom": 0.245, "structure_from_learned_potential": {"lattice_angstrom": [[9.567, 5.524, 0.0], [-9.567, 5.524, 0.0], [0.0, 0.0, 48.066]], "sites_fractional": [["Ga", 0.9975, 0.5004, 0.5841], ["Ga", 0.1594, 0.8292, 0.582], ["Ga", 0.0023, 0.011, 0.5838], ["Ga", 0.1713, 0.3408, 0.5849], ["Ga", 0.3348, 0.6693, 0.5823], ["Ga", 0.3255, 0.1531, 0.5843], ["Ga", 0.5031, 0.495, 0.5862], ["Ga", 0.6688, 0.8435, 0.5871], ["Ga", 0.497, 0.9986, 0.5839], ["Ga", 0.6735, 0.3336, 0.5828], ["Ga", 0.8331, 0.6688, 0.5828], ["Ga", 0.8307, 0.1697, 0.5771], ["N", 0.1635, 0.6651, 0.5699], ["N", 0.3292, 0.9924, 0.5696], ["N", 0.1687, 0.1721, 0.5712], ["N", 0.3397, 0.5024, 0.5711], ["N", 0.5033, 0.8356, 0.5706], ["N", 0.4971, 0.324, 0.572], ["N", 0.6651, 0.6713, 0.5729], ["N", 0.8351, 0.0029, 0.5701], ["N", 0.6625, 0.1626, 0.568], ["N", 0.834, 0.5039, 0.5692], ["N", 0.998, 0.8418, 0.5706], ["N", 0.0008, 0.3349, 0.5698], ["Ga", 0.1661, 0.6663, 0.5294], ["Ga", 0.3334, 0.9993, 0.5293], ["Ga", 0.1672, 0.1677, 0.53], ["Ga", 0.3349, 0.5002, 0.5302], ["Ga", 0.5013, 0.8342, 0.53], ["Ga", 0.4993, 0.332, 0.5305], ["Ga", 0.6656, 0.6673, 0.5309], ["Ga", 0.8331, 0.9984, 0.5291], ["Ga", 0.6648, 0.166, 0.5282], ["Ga", 0.8337, 0.5003, 0.5293], ["Ga", 0.9997, 0.8345, 0.5295], ["Ga", 0.0017, 0.335, 0.529], ["N", 0.0, 0.5, 0.5164], ["N", 0.1667, 0.8333, 0.5164], ["N", 0.0, 0.0, 0.5164], ["N", 0.1667, 0.3333, 0.5164], ["N", 0.3333, 0.6667, 0.5164], ["N", 0.3333, 0.1667, 0.5164], ["N", 0.5, 0.5, 0.5164], ["N", 0.6667, 0.8333, 0.5164], ["N", 0.5, 0.0, 0.5164], ["N", 0.6667, 0.3333, 0.5164], ["N", 0.8333, 0.6667, 0.5164], ["N", 0.8333, 0.1667, 0.5164], ["Ga", 0.0, 0.5, 0.4757], ["Ga", 0.1667, 0.8333, 0.4757], ["Ga", 0.0, 0.0, 0.4757], ["Ga", 0.1667, 0.3333, 0.4757], ["Ga", 0.3333, 0.6667, 0.4757], ["Ga", 0.3333, 0.1667, 0.4757], ["Ga", 0.5, 0.5, 0.4757], ["Ga", 0.6667, 0.8333, 0.4757], ["Ga", 0.5, 0.0, 0.4757], ["Ga", 0.6667, 0.3333, 0.4757], ["Ga", 0.8333, 0.6667, 0.4757], ["Ga", 0.8333, 0.1667, 0.4757], ["N", 0.1667, 0.6667, 0.4623], ["N", 0.3333, 1.0, 0.4623], ["N", 0.1667, 0.1667, 0.4623], ["N", 0.3333, 0.5, 0.4623], ["N", 0.5, 0.8333, 0.4623], ["N", 0.5, 0.3333, 0.4623], ["N", 0.6667, 0.6667, 0.4623], ["N", 0.8333, 1.0, 0.4623], ["N", 0.6667, 0.1667, 0.4623], ["N", 0.8333, 0.5, 0.4623], ["N", 0.0, 0.8333, 0.4623], ["N", 1.0, 0.3333, 0.4623], ["Ga", 0.1667, 0.6667, 0.4216], ["Ga", 0.3333, 1.0, 0.4216], ["Ga", 0.1667, 0.1667, 0.4216], ["Ga", 0.3333, 0.5, 0.4216], ["Ga", 0.5, 0.8333, 0.4216], ["Ga", 0.5, 0.3333, 0.4216], ["Ga", 0.6667, 0.6667, 0.4216], ["Ga", 0.8333, 1.0, 0.4216], ["Ga", 0.6667, 0.1667, 0.4216], ["Ga", 0.8333, 0.5, 0.4216], ["Ga", 0.0, 0.8333, 0.4216], ["Ga", 1.0, 0.3333, 0.4216], ["N", 0.0, 0.5, 0.4083], ["N", 0.1667, 0.8333, 0.4083], ["N", 0.0, 0.0, 0.4083], ["N", 0.1667, 0.3333, 0.4083], ["N", 0.3333, 0.6667, 0.4083], ["N", 0.3333, 0.1667, 0.4083], ["N", 0.5, 0.5, 0.4083], ["N", 0.6667, 0.8333, 0.4083], ["N", 0.5, 0.0, 0.4083], ["N", 0.6667, 0.3333, 0.4083], ["N", 0.8333, 0.6667, 0.4083], ["N", 0.8333, 0.1667, 0.4083], ["Ga", 0.0, 0.5, 0.3676], ["Ga", 0.1667, 0.8333, 0.3676], ["Ga", 0.0, 0.0, 0.3676], ["Ga", 0.1667, 0.3333, 0.3676], ["Ga", 0.3333, 0.6667, 0.3676], ["Ga", 0.3333, 0.1667, 0.3676], ["Ga", 0.5, 0.5, 0.3676], ["Ga", 0.6667, 0.8333, 0.3676], ["Ga", 0.5, 0.0, 0.3676], ["Ga", 0.6667, 0.3333, 0.3676], ["Ga", 0.8333, 0.6667, 0.3676], ["Ga", 0.8333, 0.1667, 0.3676], ["N", 0.1667, 0.6667, 0.3543], ["N", 0.3333, 1.0, 0.3543], ["N", 0.1667, 0.1667, 0.3543], ["N", 0.3333, 0.5, 0.3543], ["N", 0.5, 0.8333, 0.3543], ["N", 0.5, 0.3333, 0.3543], ["N", 0.6667, 0.6667, 0.3543], ["N", 0.8333, 1.0, 0.3543], ["N", 0.6667, 0.1667, 0.3543], ["N", 0.8333, 0.5, 0.3543], ["N", 0.0, 0.8333, 0.3543], ["N", 1.0, 0.3333, 0.3543], ["H", 0.3333, 1.0, 0.3331], ["H", 0.1667, 0.1667, 0.3331], ["H", 0.3333, 0.5, 0.3331], ["H", 0.5, 0.8333, 0.3331], ["H", 0.6667, 0.6667, 0.3331], ["H", 0.6667, 0.1667, 0.3331], ["H", 0.8333, 0.5, 0.3331], ["H", 0.0, 0.8333, 0.3331], ["H", 1.0, 0.3333, 0.3331], ["Ga", 0.0027, 0.4935, 0.0059], ["Ga", 0.1747, 0.8316, 0.9987], ["Ga", 0.0045, 0.0029, 0.0053], ["Ga", 0.1646, 0.3371, 0.9981], ["Ga", 0.3405, 0.6698, 0.0011], ["Ga", 0.3396, 0.1675, 0.0031], ["Ga", 0.509, 0.5094, 0.9984], ["Ga", 0.6729, 0.8369, 0.0004], ["Ga", 0.4904, 0.0032, 0.0019], ["Ga", 0.6653, 0.3382, 0.9986], ["Ga", 0.8481, 0.6723, 0.9958], ["Ga", 0.8342, 0.158, 0.0009], ["N", 0.1682, 0.6631, 0.0135], ["N", 0.3283, 0.9968, 0.0167], ["N", 0.171, 0.1727, 0.0123], ["N", 0.3377, 0.4997, 0.0121], ["N", 0.505, 0.8409, 0.0136], ["N", 0.5027, 0.3423, 0.0142], ["N", 0.6775, 0.6689, 0.0115], ["N", 0.836, 0.9954, 0.0163], ["N", 0.6664, 0.168, 0.0113], ["N", 0.838, 0.5023, 0.012], ["N", 0.0092, 0.837, 0.0131], ["N", 0.9953, 0.3262, 0.0159], ["Ga", 0.1679, 0.6678, 0.0546], ["Ga", 0.3326, 0.999, 0.0558], ["Ga", 0.168, 0.1686, 0.0543], ["Ga", 0.3343, 0.4992, 0.0534], ["Ga", 0.501, 0.8347, 0.0542], ["Ga", 0.5009, 0.3356, 0.0543], ["Ga", 0.6684, 0.6666, 0.053], ["Ga", 0.8327, 0.9992, 0.0558], ["Ga", 0.6668, 0.1674, 0.0534], ["Ga", 0.8325, 0.5006, 0.0538], ["Ga", 0.001, 0.8324, 0.054], ["Ga", 0.9995, 0.3315, 0.0555], ["N", 0.0, 0.5, 0.0673], ["N", 0.1667, 0.8333, 0.0673], ["N", 0.0, 0.0, 0.0673], ["N", 0.1667, 0.3333, 0.0673], ["N", 0.3333, 0.6667, 0.0673], ["N", 0.3333, 0.1667, 0.0673], ["N", 0.5, 0.5, 0.0673], ["N", 0.6667, 0.8333, 0.0673], ["N", 0.5, 0.0, 0.0673], ["N", 0.6667, 0.3333, 0.0673], ["N", 0.8333, 0.6667, 0.0673], ["N", 0.8333, 0.1667, 0.0673], ["Ga", 0.0, 0.5, 0.1081], ["Ga", 0.1667, 0.8333, 0.1081], ["Ga", 0.0, 0.0, 0.1081], ["Ga", 0.1667, 0.3333, 0.1081], ["Ga", 0.3333, 0.6667, 0.1081], ["Ga", 0.3333, 0.1667, 0.1081], ["Ga", 0.5, 0.5, 0.1081], ["Ga", 0.6667, 0.8333, 0.1081], ["Ga", 0.5, 0.0, 0.1081], ["Ga", 0.6667, 0.3333, 0.1081], ["Ga", 0.8333, 0.6667, 0.1081], ["Ga", 0.8333, 0.1667, 0.1081], ["N", 0.1667, 0.6667, 0.1214], ["N", 0.3333, 1.0, 0.1214], ["N", 0.1667, 0.1667, 0.1214], ["N", 0.3333, 0.5, 0.1214], ["N", 0.5, 0.8333, 0.1214], ["N", 0.5, 0.3333, 0.1214], ["N", 0.6667, 0.6667, 0.1214], ["N", 0.8333, 1.0, 0.1214], ["N", 0.6667, 0.1667, 0.1214], ["N", 0.8333, 0.5, 0.1214], ["N", 0.0, 0.8333, 0.1214], ["N", 1.0, 0.3333, 0.1214], ["Ga", 0.1667, 0.6667, 0.1621], ["Ga", 0.3333, 1.0, 0.1621], ["Ga", 0.1667, 0.1667, 0.1621], ["Ga", 0.3333, 0.5, 0.1621], ["Ga", 0.5, 0.8333, 0.1621], ["Ga", 0.5, 0.3333, 0.1621], ["Ga", 0.6667, 0.6667, 0.1621], ["Ga", 0.8333, 1.0, 0.1621], ["Ga", 0.6667, 0.1667, 0.1621], ["Ga", 0.8333, 0.5, 0.1621], ["Ga", 0.0, 0.8333, 0.1621], ["Ga", 1.0, 0.3333, 0.1621], ["N", 0.0, 0.5, 0.1754], ["N", 0.1667, 0.8333, 0.1754], ["N", 0.0, 0.0, 0.1754], ["N", 0.1667, 0.3333, 0.1754], ["N", 0.3333, 0.6667, 0.1754], ["N", 0.3333, 0.1667, 0.1754], ["N", 0.5, 0.5, 0.1754], ["N", 0.6667, 0.8333, 0.1754], ["N", 0.5, 0.0, 0.1754], ["N", 0.6667, 0.3333, 0.1754], ["N", 0.8333, 0.6667, 0.1754], ["N", 0.8333, 0.1667, 0.1754], ["Ga", 0.0, 0.5, 0.2161], ["Ga", 0.1667, 0.8333, 0.2161], ["Ga", 0.0, 0.0, 0.2161], ["Ga", 0.1667, 0.3333, 0.2161], ["Ga", 0.3333, 0.6667, 0.2161], ["Ga", 0.3333, 0.1667, 0.2161], ["Ga", 0.5, 0.5, 0.2161], ["Ga", 0.6667, 0.8333, 0.2161], ["Ga", 0.5, 0.0, 0.2161], ["Ga", 0.6667, 0.3333, 0.2161], ["Ga", 0.8333, 0.6667, 0.2161], ["Ga", 0.8333, 0.1667, 0.2161], ["N", 0.1667, 0.6667, 0.2295], ["N", 0.3333, 1.0, 0.2295], ["N", 0.1667, 0.1667, 0.2295], ["N", 0.3333, 0.5, 0.2295], ["N", 0.5, 0.8333, 0.2295], ["N", 0.5, 0.3333, 0.2295], ["N", 0.6667, 0.6667, 0.2295], ["N", 0.8333, 1.0, 0.2295], ["N", 0.6667, 0.1667, 0.2295], ["N", 0.8333, 0.5, 0.2295], ["N", 0.0, 0.8333, 0.2295], ["N", 1.0, 0.3333, 0.2295], ["H", 0.3333, 1.0, 0.2507], ["H", 0.1667, 0.1667, 0.2507], ["H", 0.3333, 0.5, 0.2507], ["H", 0.5, 0.8333, 0.2507], ["H", 0.6667, 0.6667, 0.2507], ["H", 0.6667, 0.1667, 0.2507], ["H", 0.8333, 0.5, 0.2507], ["H", 0.0, 0.8333, 0.2507], ["H", 1.0, 0.3333, 0.2507], ["Si", 0.4223, 0.4755, 0.9301], ["B", 0.9453, 0.9524, 0.8909], ["N", 0.9816, 0.2794, 0.6588], ["O", 0.8654, 0.5392, 0.714], ["N", 0.2723, 0.8633, 0.9633], ["N", 0.958, 0.2898, 0.9235], ["N", 0.4867, 0.0969, 0.7926], ["B", 0.7269, 0.9797, 0.8068], ["Si", 0.089, 0.8193, 0.685], ["Si", 0.827, 0.5345, 0.681], ["N", 0.4453, 0.0642, 0.8727], ["O", 0.357, 0.2181, 0.8897], ["Si", 0.4366, 0.2229, 0.795], ["N", 0.2841, 0.4774, 0.9188], ["N", 0.1911, 0.2097, 0.6696], ["B", 0.3305, 0.3788, 0.7752], ["B", 0.6026, 0.7321, 0.9457], ["N", 0.829, 0.3966, 0.6655], ["O", 0.1733, 0.585, 0.8199], ["Si", 0.8283, 0.2431, 0.6758], ["Si", 0.2119, 0.0798, 0.6828], ["B", 0.2827, 0.3528, 0.6817], ["N", 0.0963, 0.3426, 0.9635], ["O", 0.5325, 0.4705, 0.6229], ["O", 0.537, 0.5923, 0.9551], ["B", 0.9386, 0.9513, 0.6834], ["B", 0.7497, 0.9937, 0.9493], ["O", 0.3353, 0.8029, 0.7882], ["N", 0.2375, 0.427, 0.7], ["O", 0.5268, 0.4775, 0.9048], ["O", 0.3517, 0.2025, 0.824], ["B", 0.314, 0.2998, 0.832], ["B", 0.9226, 0.5685, 0.8399], ["B", 0.2697, 0.7709, 0.7167], ["N", 0.7025, 0.0164, 0.9226], ["N", 0.9878, 0.4861, 0.6232], ["O", 0.2471, 0.0647, 0.6187], ["O", 0.5319, 0.1311, 0.7297], ["Si", 0.0748, 0.209, 0.6446], ["N", 0.2177, 0.5803, 0.6626], ["B", 0.3328, 0.9344, 0.8611], ["N", 0.6708, 0.1085, 0.6621], ["Si", 0.9669, 0.703, 0.7951], ["N", 0.7016, 0.9168, 0.625], ["N", 0.7236, 0.314, 0.619], ["B", 0.7225, 0.3717, 0.9408], ["Si", 0.6536, 0.2347, 0.8026], ["N", 0.4257, 0.4218, 0.851], ["N", 0.6649, 0.5208, 0.6771], ["N", 0.1633, 0.2511, 0.8413], ["O", 0.602, 0.3484, 0.7998], ["O", 0.863, 0.6161, 0.8215], ["N", 0.6811, 0.7736, 0.7541], ["Si", 0.2876, 0.0128, 0.9497], ["B", 0.2362, 0.5529, 0.6911], ["N", 0.963, 0.691, 0.6655], ["O", 0.5589, 0.9568, 0.7571], ["Si", 0.8342, 0.7919, 0.7589], ["Si", 0.5014, 0.8361, 0.8439], ["O", 0.4713, 0.6711, 0.8415], ["N", 0.5873, 0.9149, 0.8132], ["N", 0.9324, 0.7128, 0.96], ["B", 0.9725, 0.7163, 0.6358], ["Si", 0.5993, 0.179, 0.639], ["O", 0.287, 0.3732, 0.8059], ["O", 0.5829, 0.7421, 0.9176], ["N", 0.6851, 0.8543, 0.9618], ["O", 0.6684, 0.1966, 0.8342], ["Si", 0.1311, 0.4373, 0.9326], ["O", 0.1276, 0.9924, 0.953], ["O", 0.9325, 0.4532, 0.8319], ["Si", 0.9966, 0.854, 0.9372], ["N", 0.1229, 0.5945, 0.9383], ["O", 0.5081, 0.2462, 0.6521], ["Si", 0.9801, 0.6606, 0.7346], ["B", 0.5473, 0.5199, 0.6915], ["B", 0.8302, 0.9661, 0.6399], ["N", 0.9839, 0.6245, 0.7678], ["Si", 0.6154, 0.1979, 0.8651], ["O", 0.6865, 0.2401, 0.9325], ["N", 0.5054, 0.0204, 0.6223], ["N", 0.9883, 0.0857, 0.88], ["O", 0.3666, 0.6837, 0.9641], ["B", 0.5057, 0.9958, 0.7354], ["O", 0.3284, 0.0309, 0.9173], ["O", 0.8426, 0.4782, 0.9295], ["N", 0.0401, 0.3388, 0.8077], ["O", 0.3947, 0.3374, 0.9493], ["O", 0.3194, 0.6829, 0.6192], ["Si", 0.9088, 0.2168, 0.7876], ["O", 0.1104, 0.8146, 0.6227], ["B", 0.8474, 0.4048, 0.6345], ["Si", 0.2349, 0.7511, 0.8155], ["N", 0.0484, 0.9514, 0.696], ["N", 0.1657, 0.3517, 0.6235], ["O", 0.9113, 0.7696, 0.7338], ["Si", 0.291, 0.741, 0.9438], ["N", 0.3272, 0.4748, 0.7589], ["N", 0.4264, 0.417, 0.6763], ["O", 0.9047, 0.8114, 0.7884], ["B", 0.1496, 0.318, 0.8173], ["O", 0.9184, 0.9214, 0.9194], ["B", 0.0716, 0.1652, 0.8612], ["O", 0.612, 0.3425, 0.871], ["Si", 0.9834, 0.6246, 0.9357], ["N", 0.3799, 0.9157, 0.7195], ["B", 0.4508, 0.5504, 0.8465], ["O", 0.7844, 0.2549, 0.785], ["N", 0.3494, 0.8382, 0.8428], ["O", 0.9716, 0.0536, 0.6261], ["N", 0.4129, 0.1482, 0.9682], ["N", 0.8554, 0.0547, 0.7996], ["N", 0.5255, 0.5904, 0.7154], ["N", 0.0436, 0.7663, 0.9138], ["N", 0.8408, 0.9531, 0.6689], ["O", 0.4017, 0.8246, 0.9177], ["N", 0.847, 0.2273, 0.7097], ["B", 0.3725, 0.1038, 0.8936], ["Si", 0.5813, 0.948, 0.6433], ["Si", 0.5626, 0.8724, 0.9077], ["B", 0.9085, 0.2309, 0.732], ["O", 0.742, 0.2027, 0.8824], ["Si", 0.4852, 0.9439, 0.7871], ["Si", 0.0414, 0.7846, 0.8789], ["N", 0.2195, 0.9491, 0.6641], ["O", 0.3676, 0.2751, 0.7716], ["O", 0.5775, 0.8865, 0.8734], ["O", 0.4564, 0.8046, 0.6588], ["Si", 0.5365, 0.4064, 0.6524], ["B", 0.3354, 0.694, 0.647], ["Si", 0.3411, 0.5312, 0.7271], ["B", 0.4841, 0.2913, 0.9578], ["Si", 0.7852, 0.1942, 0.9142], ["O", 0.1163, 0.7939, 0.8125], ["O", 0.8576, 0.6675, 0.6205], ["Si", 0.0938, 0.4407, 0.6413], ["O", 0.3311, 0.1225, 0.7071], ["O", 0.9415, 0.8502, 0.8734], ["N", 0.858, 0.1151, 0.9642], ["Si", 0.4852, 0.3685, 0.8797], ["N", 0.6347, 0.3846, 0.9618], ["O", 0.9666, 0.2289, 0.7556], ["O", 0.983, 0.6326, 0.8644], ["B", 0.0466, 0.4628, 0.8192], ["B", 0.6109, 0.6863, 0.7338], ["N", 0.2889, 0.6494, 0.7151], ["B", 0.9672, 0.2388, 0.951], ["O", 0.1992, 0.8999, 0.8684], ["B", 0.4021, 0.0599, 0.7162], ["B", 0.2035, 0.9508, 0.6347], ["N", 0.1285, 0.7533, 0.7136]]}, "structure_after_r2scan": {"lattice_angstrom": [[9.567, 5.524, 0.0], [-9.567, 5.524, 0.0], [0.0, 0.0, 48.066]], "sites_fractional": [["Ga", 0.9974, 0.4998, 0.5841], ["Ga", 0.1585, 0.8291, 0.5825], ["Ga", 0.0011, 0.0106, 0.5841], ["Ga", 0.1699, 0.3394, 0.5848], ["Ga", 0.3341, 0.6683, 0.5823], ["Ga", 0.3239, 0.1521, 0.5843], ["Ga", 0.5027, 0.4944, 0.5864], ["Ga", 0.6682, 0.8427, 0.5867], ["Ga", 0.4958, 0.9971, 0.5835], ["Ga", 0.6723, 0.3312, 0.5826], ["Ga", 0.8324, 0.667, 0.583], ["Ga", 0.8274, 0.1706, 0.5791], ["N", 0.1632, 0.6657, 0.5699], ["N", 0.3276, 0.9915, 0.5695], ["N", 0.1678, 0.1712, 0.5709], ["N", 0.3392, 0.5016, 0.5711], ["N", 0.5023, 0.834, 0.5704], ["N", 0.4963, 0.3233, 0.572], ["N", 0.6648, 0.67, 0.5727], ["N", 0.8344, 0.0042, 0.5702], ["N", 0.6598, 0.1604, 0.5675], ["N", 0.8332, 0.5024, 0.5692], ["N", 0.9971, 0.8408, 0.5707], ["N", 0.9994, 0.3338, 0.5699], ["Ga", 0.166, 0.6665, 0.5296], ["Ga", 0.3332, 0.9991, 0.5295], ["Ga", 0.1669, 0.1675, 0.5302], ["Ga", 0.3348, 0.5001, 0.5304], ["Ga", 0.5012, 0.8341, 0.5301], ["Ga", 0.4991, 0.3317, 0.5307], ["Ga", 0.6656, 0.6673, 0.5311], ["Ga", 0.8331, 0.9994, 0.5296], ["Ga", 0.665, 0.1656, 0.5282], ["Ga", 0.8337, 0.5003, 0.5294], ["Ga", 0.9995, 0.8346, 0.5298], ["Ga", 0.0008, 0.3342, 0.5295], ["N", 0.0, 0.5, 0.5164], ["N", 0.1667, 0.8333, 0.5164], ["N", 0.0, 0.0, 0.5164], ["N", 0.1667, 0.3333, 0.5164], ["N", 0.3333, 0.6667, 0.5164], ["N", 0.3333, 0.1667, 0.5164], ["N", 0.5, 0.5, 0.5164], ["N", 0.6667, 0.8333, 0.5164], ["N", 0.5, 0.0, 0.5164], ["N", 0.6667, 0.3333, 0.5164], ["N", 0.8333, 0.6667, 0.5164], ["N", 0.8333, 0.1667, 0.5164], ["Ga", 0.0, 0.5, 0.4757], ["Ga", 0.1667, 0.8333, 0.4757], ["Ga", 0.0, 0.0, 0.4757], ["Ga", 0.1667, 0.3333, 0.4757], ["Ga", 0.3333, 0.6667, 0.4757], ["Ga", 0.3333, 0.1667, 0.4757], ["Ga", 0.5, 0.5, 0.4757], ["Ga", 0.6667, 0.8333, 0.4757], ["Ga", 0.5, 0.0, 0.4757], ["Ga", 0.6667, 0.3333, 0.4757], ["Ga", 0.8333, 0.6667, 0.4757], ["Ga", 0.8333, 0.1667, 0.4757], ["N", 0.1667, 0.6667, 0.4623], ["N", 0.3333, 1.0, 0.4623], ["N", 0.1667, 0.1667, 0.4623], ["N", 0.3333, 0.5, 0.4623], ["N", 0.5, 0.8333, 0.4623], ["N", 0.5, 0.3333, 0.4623], ["N", 0.6667, 0.6667, 0.4623], ["N", 0.8333, 1.0, 0.4623], ["N", 0.6667, 0.1667, 0.4623], ["N", 0.8333, 0.5, 0.4623], ["N", 0.0, 0.8333, 0.4623], ["N", 1.0, 0.3333, 0.4623], ["Ga", 0.1667, 0.6667, 0.4216], ["Ga", 0.3333, 1.0, 0.4216], ["Ga", 0.1667, 0.1667, 0.4216], ["Ga", 0.3333, 0.5, 0.4216], ["Ga", 0.5, 0.8333, 0.4216], ["Ga", 0.5, 0.3333, 0.4216], ["Ga", 0.6667, 0.6667, 0.4216], ["Ga", 0.8333, 1.0, 0.4216], ["Ga", 0.6667, 0.1667, 0.4216], ["Ga", 0.8333, 0.5, 0.4216], ["Ga", 0.0, 0.8333, 0.4216], ["Ga", 1.0, 0.3333, 0.4216], ["N", 0.0, 0.5, 0.4083], ["N", 0.1667, 0.8333, 0.4083], ["N", 0.0, 0.0, 0.4083], ["N", 0.1667, 0.3333, 0.4083], ["N", 0.3333, 0.6667, 0.4083], ["N", 0.3333, 0.1667, 0.4083], ["N", 0.5, 0.5, 0.4083], ["N", 0.6667, 0.8333, 0.4083], ["N", 0.5, 0.0, 0.4083], ["N", 0.6667, 0.3333, 0.4083], ["N", 0.8333, 0.6667, 0.4083], ["N", 0.8333, 0.1667, 0.4083], ["Ga", 0.0, 0.5, 0.3676], ["Ga", 0.1667, 0.8333, 0.3676], ["Ga", 0.0, 0.0, 0.3676], ["Ga", 0.1667, 0.3333, 0.3676], ["Ga", 0.3333, 0.6667, 0.3676], ["Ga", 0.3333, 0.1667, 0.3676], ["Ga", 0.5, 0.5, 0.3676], ["Ga", 0.6667, 0.8333, 0.3676], ["Ga", 0.5, 0.0, 0.3676], ["Ga", 0.6667, 0.3333, 0.3676], ["Ga", 0.8333, 0.6667, 0.3676], ["Ga", 0.8333, 0.1667, 0.3676], ["N", 0.1667, 0.6667, 0.3543], ["N", 0.3333, 1.0, 0.3543], ["N", 0.1667, 0.1667, 0.3543], ["N", 0.3333, 0.5, 0.3543], ["N", 0.5, 0.8333, 0.3543], ["N", 0.5, 0.3333, 0.3543], ["N", 0.6667, 0.6667, 0.3543], ["N", 0.8333, 1.0, 0.3543], ["N", 0.6667, 0.1667, 0.3543], ["N", 0.8333, 0.5, 0.3543], ["N", 0.0, 0.8333, 0.3543], ["N", 1.0, 0.3333, 0.3543], ["H", 0.3333, 1.0, 0.3331], ["H", 0.1667, 0.1667, 0.3331], ["H", 0.3333, 0.5, 0.3331], ["H", 0.5, 0.8333, 0.3331], ["H", 0.6667, 0.6667, 0.3331], ["H", 0.6667, 0.1667, 0.3331], ["H", 0.8333, 0.5, 0.3331], ["H", 0.0, 0.8333, 0.3331], ["H", 1.0, 0.3333, 0.3331], ["Ga", 0.0069, 0.4826, 0.9993], ["Ga", 0.1727, 0.8305, 0.9986], ["Ga", 0.0075, 0.0015, 0.0027], ["Ga", 0.1579, 0.3388, 0.9984], ["Ga", 0.3373, 0.6711, 0.0], ["Ga", 0.339, 0.1677, 0.0031], ["Ga", 0.5065, 0.507, 0.9977], ["Ga", 0.6731, 0.8372, 0.9996], ["Ga", 0.4954, 0.0015, 0.0048], ["Ga", 0.6628, 0.3407, 0.9981], ["Ga", 0.8451, 0.6718, 0.9954], ["Ga", 0.8335, 0.1579, 0.0026], ["N", 0.1646, 0.6601, 0.0126], ["N", 0.33, 0.9968, 0.0162], ["N", 0.1697, 0.1741, 0.0116], ["N", 0.3355, 0.501, 0.0112], ["N", 0.5047, 0.8375, 0.0139], ["N", 0.501, 0.3411, 0.0148], ["N", 0.6746, 0.6682, 0.0112], ["N", 0.8384, 0.9936, 0.0153], ["N", 0.6655, 0.1701, 0.012], ["N", 0.8419, 0.5009, 0.01], ["N", 0.0085, 0.8357, 0.013], ["N", 0.9932, 0.3214, 0.0176], ["Ga", 0.1659, 0.6656, 0.0535], ["Ga", 0.3318, 0.9988, 0.0557], ["Ga", 0.1667, 0.1688, 0.0538], ["Ga", 0.334, 0.4996, 0.0529], ["Ga", 0.5007, 0.8331, 0.0545], ["Ga", 0.5009, 0.3356, 0.0545], ["Ga", 0.6682, 0.6663, 0.0527], ["Ga", 0.8336, 0.9988, 0.0551], ["Ga", 0.6672, 0.1687, 0.0539], ["Ga", 0.8354, 0.5007, 0.0522], ["Ga", 0.0008, 0.8326, 0.0537], ["Ga", 0.9996, 0.3327, 0.056], ["N", 0.0, 0.5, 0.0673], ["N", 0.1667, 0.8333, 0.0673], ["N", 0.0, 0.0, 0.0673], ["N", 0.1667, 0.3333, 0.0673], ["N", 0.3333, 0.6667, 0.0673], ["N", 0.3333, 0.1667, 0.0673], ["N", 0.5, 0.5, 0.0673], ["N", 0.6667, 0.8333, 0.0673], ["N", 0.5, 0.0, 0.0673], ["N", 0.6667, 0.3333, 0.0673], ["N", 0.8333, 0.6667, 0.0673], ["N", 0.8333, 0.1667, 0.0673], ["Ga", 0.0, 0.5, 0.1081], ["Ga", 0.1667, 0.8333, 0.1081], ["Ga", 0.0, 0.0, 0.1081], ["Ga", 0.1667, 0.3333, 0.1081], ["Ga", 0.3333, 0.6667, 0.1081], ["Ga", 0.3333, 0.1667, 0.1081], ["Ga", 0.5, 0.5, 0.1081], ["Ga", 0.6667, 0.8333, 0.1081], ["Ga", 0.5, 0.0, 0.1081], ["Ga", 0.6667, 0.3333, 0.1081], ["Ga", 0.8333, 0.6667, 0.1081], ["Ga", 0.8333, 0.1667, 0.1081], ["N", 0.1667, 0.6667, 0.1214], ["N", 0.3333, 1.0, 0.1214], ["N", 0.1667, 0.1667, 0.1214], ["N", 0.3333, 0.5, 0.1214], ["N", 0.5, 0.8333, 0.1214], ["N", 0.5, 0.3333, 0.1214], ["N", 0.6667, 0.6667, 0.1214], ["N", 0.8333, 1.0, 0.1214], ["N", 0.6667, 0.1667, 0.1214], ["N", 0.8333, 0.5, 0.1214], ["N", 0.0, 0.8333, 0.1214], ["N", 1.0, 0.3333, 0.1214], ["Ga", 0.1667, 0.6667, 0.1621], ["Ga", 0.3333, 1.0, 0.1621], ["Ga", 0.1667, 0.1667, 0.1621], ["Ga", 0.3333, 0.5, 0.1621], ["Ga", 0.5, 0.8333, 0.1621], ["Ga", 0.5, 0.3333, 0.1621], ["Ga", 0.6667, 0.6667, 0.1621], ["Ga", 0.8333, 1.0, 0.1621], ["Ga", 0.6667, 0.1667, 0.1621], ["Ga", 0.8333, 0.5, 0.1621], ["Ga", 0.0, 0.8333, 0.1621], ["Ga", 1.0, 0.3333, 0.1621], ["N", 0.0, 0.5, 0.1754], ["N", 0.1667, 0.8333, 0.1754], ["N", 0.0, 0.0, 0.1754], ["N", 0.1667, 0.3333, 0.1754], ["N", 0.3333, 0.6667, 0.1754], ["N", 0.3333, 0.1667, 0.1754], ["N", 0.5, 0.5, 0.1754], ["N", 0.6667, 0.8333, 0.1754], ["N", 0.5, 0.0, 0.1754], ["N", 0.6667, 0.3333, 0.1754], ["N", 0.8333, 0.6667, 0.1754], ["N", 0.8333, 0.1667, 0.1754], ["Ga", 0.0, 0.5, 0.2161], ["Ga", 0.1667, 0.8333, 0.2161], ["Ga", 0.0, 0.0, 0.2161], ["Ga", 0.1667, 0.3333, 0.2161], ["Ga", 0.3333, 0.6667, 0.2161], ["Ga", 0.3333, 0.1667, 0.2161], ["Ga", 0.5, 0.5, 0.2161], ["Ga", 0.6667, 0.8333, 0.2161], ["Ga", 0.5, 0.0, 0.2161], ["Ga", 0.6667, 0.3333, 0.2161], ["Ga", 0.8333, 0.6667, 0.2161], ["Ga", 0.8333, 0.1667, 0.2161], ["N", 0.1667, 0.6667, 0.2295], ["N", 0.3333, 1.0, 0.2295], ["N", 0.1667, 0.1667, 0.2295], ["N", 0.3333, 0.5, 0.2295], ["N", 0.5, 0.8333, 0.2295], ["N", 0.5, 0.3333, 0.2295], ["N", 0.6667, 0.6667, 0.2295], ["N", 0.8333, 1.0, 0.2295], ["N", 0.6667, 0.1667, 0.2295], ["N", 0.8333, 0.5, 0.2295], ["N", 0.0, 0.8333, 0.2295], ["N", 1.0, 0.3333, 0.2295], ["H", 0.3333, 1.0, 0.2507], ["H", 0.1667, 0.1667, 0.2507], ["H", 0.3333, 0.5, 0.2507], ["H", 0.5, 0.8333, 0.2507], ["H", 0.6667, 0.6667, 0.2507], ["H", 0.6667, 0.1667, 0.2507], ["H", 0.8333, 0.5, 0.2507], ["H", 0.0, 0.8333, 0.2507], ["H", 1.0, 0.3333, 0.2507], ["Si", 0.4053, 0.4876, 0.9315], ["B", 0.933, 0.9782, 0.8903], ["N", 0.9787, 0.2776, 0.6583], ["O", 0.8744, 0.5217, 0.7131], ["N", 0.2442, 0.8703, 0.9615], ["N", 0.9413, 0.3071, 0.9247], ["N", 0.4753, 0.1102, 0.7925], ["B", 0.7212, 0.999, 0.8087], ["Si", 0.0841, 0.8189, 0.6854], ["Si", 0.8271, 0.5284, 0.6811], ["N", 0.4278, 0.0786, 0.8738], ["O", 0.3382, 0.2329, 0.8896], ["Si", 0.4215, 0.233, 0.7954], ["N", 0.2613, 0.4799, 0.9212], ["N", 0.1889, 0.2097, 0.6695], ["B", 0.3237, 0.392, 0.7753], ["B", 0.5917, 0.7471, 0.9449], ["N", 0.8239, 0.3903, 0.6645], ["O", 0.1613, 0.605, 0.8212], ["Si", 0.8259, 0.2381, 0.6757], ["Si", 0.2062, 0.0795, 0.6835], ["B", 0.2827, 0.3535, 0.6817], ["N", 0.0664, 0.3852, 0.9674], ["O", 0.5368, 0.4707, 0.6228], ["O", 0.5245, 0.609, 0.9547], ["B", 0.9348, 0.951, 0.6837], ["B", 0.7407, 0.0083, 0.9494], ["O", 0.3313, 0.8156, 0.7884], ["N", 0.239, 0.4286, 0.7001], ["O", 0.5067, 0.4882, 0.906], ["O", 0.3383, 0.2173, 0.8246], ["B", 0.3001, 0.3153, 0.832], ["B", 0.9079, 0.596, 0.8365], ["B", 0.2709, 0.7752, 0.7164], ["N", 0.6896, 0.0316, 0.9232], ["N", 0.9878, 0.4859, 0.623], ["O", 0.2404, 0.0602, 0.618], ["O", 0.5321, 0.1389, 0.7287], ["Si", 0.0726, 0.2075, 0.6447], ["N", 0.2165, 0.5787, 0.6624], ["B", 0.3184, 0.9488, 0.8613], ["N", 0.6701, 0.1039, 0.6615], ["Si", 0.971, 0.7293, 0.7914], ["N", 0.6997, 0.9133, 0.6245], ["N", 0.73, 0.3019, 0.6175], ["B", 0.7062, 0.3844, 0.9404], ["Si", 0.6404, 0.2501, 0.8027], ["N", 0.4134, 0.4381, 0.8514], ["N", 0.6651, 0.5167, 0.6776], ["N", 0.1506, 0.2711, 0.8413], ["O", 0.5867, 0.3619, 0.7993], ["O", 0.8599, 0.6526, 0.8174], ["N", 0.6997, 0.8125, 0.745], ["Si", 0.261, 0.0213, 0.9492], ["B", 0.2358, 0.5536, 0.6911], ["N", 0.9607, 0.6879, 0.6657], ["O", 0.5564, 0.9698, 0.7582], ["Si", 0.8414, 0.8086, 0.7513], ["Si", 0.4915, 0.8543, 0.8443], ["O", 0.4606, 0.6884, 0.8423], ["N", 0.5799, 0.9326, 0.8141], ["N", 0.9076, 0.7216, 0.9583], ["B", 0.9706, 0.7117, 0.636], ["Si", 0.6008, 0.1752, 0.6385], ["O", 0.2773, 0.39, 0.8061], ["O", 0.5675, 0.7574, 0.9172], ["N", 0.6791, 0.8677, 0.9612], ["O", 0.6519, 0.2151, 0.8348], ["Si", 0.1111, 0.4568, 0.9327], ["O", 0.0991, 0.0008, 0.9548], ["O", 0.9162, 0.4797, 0.8286], ["Si", 0.9715, 0.8655, 0.9365], ["N", 0.1075, 0.6139, 0.9347], ["O", 0.5117, 0.2464, 0.6503], ["Si", 0.978, 0.6518, 0.7334], ["B", 0.547, 0.5198, 0.691], ["B", 0.8286, 0.9646, 0.6394], ["N", 0.9866, 0.6337, 0.7672], ["Si", 0.5981, 0.2123, 0.8658], ["O", 0.6688, 0.2532, 0.9316], ["N", 0.5043, 0.0164, 0.6219], ["N", 0.9721, 0.1125, 0.8806], ["O", 0.3506, 0.7004, 0.9631], ["B", 0.5051, 0.0043, 0.7355], ["O", 0.289, 0.0378, 0.9163], ["O", 0.8259, 0.4897, 0.9288], ["N", 0.0309, 0.3617, 0.8077], ["O", 0.3815, 0.3556, 0.9523], ["O", 0.3168, 0.6789, 0.619], ["Si", 0.8983, 0.2339, 0.7885], ["O", 0.108, 0.8117, 0.6229], ["B", 0.8481, 0.399, 0.6339], ["Si", 0.2282, 0.7701, 0.8152], ["N", 0.0433, 0.9514, 0.6971], ["N", 0.1632, 0.3495, 0.6232], ["O", 0.8888, 0.7392, 0.7286], ["Si", 0.2744, 0.7567, 0.9427], ["N", 0.3329, 0.4938, 0.7591], ["N", 0.4259, 0.4155, 0.6758], ["O", 0.9216, 0.842, 0.78], ["B", 0.1398, 0.34, 0.8173], ["O", 0.9026, 0.9412, 0.9186], ["B", 0.0576, 0.188, 0.8614], ["O", 0.5961, 0.3571, 0.8725], ["Si", 0.9645, 0.6401, 0.9339], ["N", 0.3809, 0.9205, 0.7191], ["B", 0.4375, 0.5668, 0.8472], ["O", 0.772, 0.2693, 0.7855], ["N", 0.3402, 0.8576, 0.8428], ["O", 0.9695, 0.0537, 0.6254], ["N", 0.3935, 0.1559, 0.9663], ["N", 0.8489, 0.0751, 0.8012], ["N", 0.5254, 0.5969, 0.7137], ["N", 0.0165, 0.7798, 0.9121], ["N", 0.8408, 0.953, 0.6681], ["O", 0.3882, 0.8424, 0.9173], ["N", 0.8381, 0.2165, 0.7095], ["B", 0.3495, 0.1163, 0.8936], ["Si", 0.5795, 0.9437, 0.6432], ["Si", 0.5492, 0.8892, 0.9079], ["B", 0.9009, 0.2338, 0.7324], ["O", 0.7269, 0.2152, 0.8823], ["Si", 0.4793, 0.959, 0.7875], ["Si", 0.0229, 0.8046, 0.8773], ["N", 0.212, 0.9496, 0.6642], ["O", 0.348, 0.2797, 0.772], ["O", 0.5668, 0.9055, 0.8739], ["O", 0.4541, 0.8013, 0.6585], ["Si", 0.5377, 0.4055, 0.6526], ["B", 0.3329, 0.6913, 0.6468], ["Si", 0.3453, 0.5394, 0.7265], ["B", 0.4673, 0.3004, 0.9583], ["Si", 0.7686, 0.2072, 0.914], ["O", 0.1162, 0.82, 0.81], ["O", 0.8565, 0.6624, 0.6204], ["Si", 0.0931, 0.4402, 0.6414], ["O", 0.3266, 0.1235, 0.7072], ["O", 0.931, 0.8795, 0.8721], ["N", 0.8478, 0.1314, 0.9645], ["Si", 0.4683, 0.3827, 0.8803], ["N", 0.6191, 0.393, 0.9623], ["O", 0.9584, 0.2443, 0.7567], ["O", 0.9579, 0.6537, 0.862], ["B", 0.0336, 0.485, 0.8185], ["B", 0.6188, 0.7087, 0.7282], ["N", 0.2897, 0.6539, 0.7144], ["B", 0.9439, 0.2626, 0.9527], ["O", 0.1826, 0.9128, 0.8673], ["B", 0.4014, 0.0638, 0.7159], ["B", 0.1984, 0.949, 0.6349], ["N", 0.1285, 0.7552, 0.7135]]}, "definitions": "The barrier for holes is the channel's valence edge less the insulator's, and that for electrons is the insulator's conduction edge less the channel's. By our own rule, the glass's valence edge passes over one filled level for every 20 anions, which in oxides usually puts it 0.2 to 0.7 eV under the highest, and with nitrogen can put it further. Its conduction edge passes over up to as many empty levels that are spread over fewer than ten atoms.", "run_times": ["r²SCAN and HSE06 on the channel's crystal (4 atoms): 11 s on 16 vCPUs (Intel Xeon).", "melt, quench and vibrations of the glass with PET-MAD, 6 runs (134 atoms): 2,692 to 3,942 s each on 4 vCPUs (AMD EPYC).", "r²SCAN relaxation of the glass in the DFT code, 6 runs (134 atoms): 124 to 502 s each on 16 vCPUs (AMD EPYC, Intel Xeon).", "levels of the glass in the DFT code, once with HSE06 and twice with dielectric-dependent PBE0, 6 runs (134 atoms): 276 to 557 s each on 16 vCPUs (AMD EPYC, Intel Xeon).", "melt and quench of the insulator on the channel with PET-MAD, 10 runs (319 atoms): 770 to 2,719 s each on 16 vCPUs (AMD EPYC, Intel Xeon).", "r²SCAN relaxation of the stack in the DFT code, 10 runs (409 atoms): 427 to 879 s each on 16 vCPUs (Intel Xeon)."]}